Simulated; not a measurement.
{"formula": "SrCu4TiO(PO4)4", "space_group": "P42_12", "property": "Bader charges", "method": {"name": "r²SCAN+U (U = 3 eV on Cu and 1.4 eV on Ti), with Bader's analysis of the density", "program": "our DFT code", "known_error": "In our tests on over 100 crystals, our DFT code's and VASP's mean charges of an element differed by 0.01 e in the median, and by about 0.3 e at most, in perchlorates, where our DFT code's match a calculation with all the electrons."}, "notes": ["Sites are numbered by element in the order of the structure's list, and are given only where an element's atoms differ by 0.05 e or more.", "A Bader charge is not an oxidation state: in a salt it's usually smaller, and in an alloy it also counts how the atoms share the space.", "Our own script averages the atoms' charges, and gives any maximum of the density on a bond between two like atoms of a non-metal or metalloid to those atoms.", "The remaining notes are on the crystal's structure and ground state.", "In our tests on ten oxides and oxychlorides of divalent Cu, the gap in r²SCAN with a U missed measured ones by 0.4 eV on average, and was from 1.0 too narrow to 0.4 too wide.", "r²SCAN+U can choose the wrong magnetic order, or give one to a crystal that really has none."], "caution": "The crystal's structure or ground state is in some doubt; see the notes after the results.", "values": {"mean_charges_e": {"Sr": 1.76, "Cu": 1.29, "Ti": 2.37, "P": 3.88, "O": -1.46}, "charges_of_unlike_sites_e": {"O1": -1.11, "O2": -1.49, "O3": -1.49, "O4": -1.45, "O5": -1.49}, "mean_basin_volumes_Å3": {"Sr": 17.9, "Cu": 10.7, "Ti": 7.7, "P": 2.7, "O": 14.0}}, "structure": {"cell": {"a": 9.523, "c": 7.027}, "sites": [["Sr", "2a", 0, 0, 0], ["Cu", "8g", 0.0197, 0.2688, 0.3974], ["Ti", "2c", 0, 0.5, 0.9866], ["P", "8g", 0.1834, 0.7267, 0.7442], ["O", "2c", 0, 0.5, 0.2304], ["O", "8g", 0.0947, 0.6731, 0.9107], ["O", "8g", 0.1145, 0.8457, 0.2638], ["O", "8g", 0.1313, 0.6575, 0.5551], ["O", "8g", 0.1616, 0.187, 0.2327]], "relaxed_in": "r²SCAN+U (U = 3 eV on Cu and 1.4 eV on Ti)", "starting_structure": "a measured one from the Crystallography Open Database"}, "ground_state": {"method": "r²SCAN+U", "program": "our DFT code", "energy_above_hull_meV_per_atom": 0, "magnetic_order": "antiferromagnetic"}, "notes_on_the_results": {"notes": ["The remaining notes are on the crystal's structure and ground state.", "In rougher runs, whose k-points may differ, another magnetic order has nearly the lowest one's energy, and a gap in r²SCAN+U that is about 0.5 eV narrower."]}, "run_times": {"this_property": ["Our DFT code, r²SCAN+U single point with Bader charges (54 atoms, 72 k-points, spin-polarised): 3.1 min on 16 vCPUs (AMD EPYC)."]}}